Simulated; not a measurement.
{"formula": "Sn2Te5", "space_group": "C2/m", "property": "Bader charges", "method": {"name": "r²SCAN+rVV10, with Bader's analysis of the density", "program": "our DFT code", "known_error": "In our tests on over 100 crystals, our DFT code's and VASP's mean charges of an element differed by 0.01 e in the median, and by about 0.3 e at most, in perchlorates, where our DFT code's match a calculation with all the electrons."}, "notes": ["Sites are numbered by element in the order of the structure's list, and are given only where an element's atoms differ by 0.05 e or more.", "A Bader charge is not an oxidation state: in a salt it's usually smaller, and in an alloy it also counts how the atoms share the space.", "Our own script averages the atoms' charges, and gives any maximum of the density on a bond between two like atoms of a non-metal or metalloid to those atoms.", "The values leave out spin–orbit coupling."], "caution": "The crystal's structure or ground state is in some doubt; see the notes after the results.", "structure": {"cell": {"a": 14.419, "b": 4.288, "c": 9.673, "beta": 124.97}, "sites": [["Sn", "4i", 0.3779, 0, 0.6386], ["Te", "2a", 0, 0, 0], ["Te", "4i", 0.1191, 0, 0.5709], ["Te", "4i", 0.3899, 0, 0.0872]], "relaxed_in": "r²SCAN+rVV10", "starting_structure": "a calculated one from the Alexandria database"}, "values": {"mean_charges_e": {"Sn": 0.6, "Te": -0.24}, "charges_of_unlike_sites_e": {"Te1": 0.05, "Te2": -0.31, "Te3": -0.31}, "mean_basin_volumes_Å3": {"Sn": 27.4, "Te": 38.1}}, "ground_state": {"method": "r²SCAN+rVV10", "program": "our DFT code", "energy_above_hull_meV_per_atom": 74, "magnetic_order": "none"}, "notes_on_the_results": {"notes": ["The remaining notes are on the crystal's structure and ground state.", "In r²SCAN+rVV10, a gap as narrow as this crystal's is often half the real one, or less."]}, "run_times": {"this_property": ["Our DFT code, r²SCAN+rVV10 single point with Bader charges (7 atoms, 180 k-points): 19 s on 4 vCPUs (AMD EPYC)."]}}